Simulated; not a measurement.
{"formula": "Ca2FeIr3Ga4", "space_group": "P-4m2", "property": "electric field gradients and quadrupole couplings", "method": {"name": "r²SCAN", "program": "dft", "known_error": "These runs use the DFT code's usual PAW data, as the ground state did."}, "notes": ["The gradients are for atoms at rest. Vzz is the tensor's principal value of largest size. A coupling is the size of eQVzz/h, for the isotope's tabulated quadrupole moment Q (Stone, IAEA, INDC(NDS)-0833, 2021). A site's number counts its element's sites in the structure's order.", "Spin–orbit coupling is left out, which can move the gradients at and beside Ir. In our tests it moved some heavy elements' by next to nothing, and Bi's in Bi₂Se₃ by over half.", "The gradients are those of the magnetic state, whose order, uneven filling of the orbitals or slight distortion can give a site a gradient or an asymmetry that the structure's symmetry forbids. Where it makes a site's atoms differ, the largest is given. An NQR line leaves out the hyperfine field of that order, which would split it.", "The remaining notes are on the crystal's structure and ground state.", "r²SCAN puts the magnetic metals Cr, Fe and Co too low in energy beside many of their compounds, so one that has been made can seem unstable, most of all where that element is among its competing phases.", "r²SCAN can give a metal moments that are too large, or that the real one lacks, and can choose the wrong order."], "caution": "Some of these results are doubtful; see the notes after them.", "structure": {"cell": {"a": 4.032, "c": 10.986}, "sites": [["Ca", "2g", 0, 0.5, 0.2532], ["Fe", "1a", 0, 0, 0], ["Ir", "1b", 0.5, 0.5, 0], ["Ir", "2g", 0, 0.5, 0.6357], ["Ga", "1c", 0.5, 0.5, 0.5], ["Ga", "1d", 0, 0, 0.5], ["Ga", "2g", 0, 0.5, 0.863]], "relaxed_in": "r²SCAN", "starting_structure": "a calculated one from the Alexandria database"}, "values": {"sites": {"Ca": {"Vzz_1e21_V_per_m2": 1.66, "asymmetry": 0.03, "isotope": "43Ca", "quadrupole_coupling_size_MHz": 1.64, "highest_NQR_line_MHz": 0.351}, "Fe": {"Vzz_1e21_V_per_m2": -0.05, "asymmetry": 0.0}, "Ir1": {"Vzz_1e21_V_per_m2": 9.47, "asymmetry": 0.0, "Vzz_axis": "along c", "isotope": "191Ir", "quadrupole_coupling_size_MHz": 187, "highest_NQR_line_MHz": 93.5}, "Ir2": {"Vzz_1e21_V_per_m2": -17.5, "asymmetry": 0.09, "Vzz_axis": "along c (towards a neighbouring Ga)", "isotope": "191Ir", "quadrupole_coupling_size_MHz": 345, "highest_NQR_line_MHz": 173}, "Ga1": {"Vzz_1e21_V_per_m2": -2.33, "asymmetry": 0.0, "isotope": "69Ga", "quadrupole_coupling_size_MHz": 9.63, "highest_NQR_line_MHz": 4.81}, "Ga2": {"Vzz_1e21_V_per_m2": -1.67, "asymmetry": 0.0, "isotope": "69Ga", "quadrupole_coupling_size_MHz": 6.89, "highest_NQR_line_MHz": 3.44}, "Ga3": {"Vzz_1e21_V_per_m2": -6.45, "asymmetry": 0.87, "isotope": "69Ga", "quadrupole_coupling_size_MHz": 26.7, "highest_NQR_line_MHz": 14.9}}}, "ground_state": {"method": "r²SCAN", "program": "dft", "energy_above_hull_meV_per_atom": 76, "magnetic_order": "ferromagnetic"}, "notes_on_the_results": {"notes": ["By Löwdin's projections in the DFT code, Ir1's d orbitals hold 8.12 electrons, and dxy + dx²−y² − (dxz + dyz)/2 − dz² is −0.06, with z along the axis of Vzz; Ir2's d orbitals hold 8.25 electrons, and dxy + dx²−y² − (dxz + dyz)/2 − dz² is +0.11, with z along the axis of Vzz. These counts move charge from anions to cations, so they compare only between sites with like neighbours, and to about 0.03 electron. A positive imbalance makes Vzz more positive, but uneven p orbitals, which aren't counted, often outweigh it.", "The gradient at Ir1 and Ir2 is less sure than the known error says.", "At Ca, Fe, Ga1, Ga2 and Ga3, a coarser mesh of k-points may change the gradient by up to a quarter, or by 0.04 × 10²¹ V/m² where it is small.", "Where the asymmetry is near 1, Vzz's sign and axis say little."]}, "run_times": {"this_property": ["r²SCAN single point with electric field gradients (10 atoms, 2,250 k-points, spin-polarised): 1.9 min on 16 vCPUs (Intel Xeon).", "r²SCAN single point with electric field gradients on a coarser k-mesh as a check (10 atoms, 968 k-points, spin-polarised): 3.7 min on 4 vCPUs (Intel Xeon).", "r²SCAN single point (10 atoms, 864 k-points, spin-polarised): 84 s on 16 vCPUs (AMD EPYC).", "Together these used 68 vCPU-minutes."]}}